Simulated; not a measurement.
{"material": "amorphous SiO₂/largely crystalline HfO₂ with an oxide layer of 50% Al and 50% In", "family": "dipole layers between amorphous silica and largely crystalline hafnia", "design": {"dopant": "Al", "codopant": "In", "share": 50}, "added_cations_1e14_per_cm2": {"Al": 3.63, "In": 3.63}, "method": "Learned potentials made this structure. NEP89 quenched the two films, and PET-MAD relaxed them, and then, with every mass set to 25 u, melted the middle of the stack at 5000 K, held it at 3200 K for 4.5 ps, cooled it to 1400 K in 9 ps and then to 100 K, and relaxed it. r²SCAN at 500 eV (PAW, Γ point, dipole correction) then relaxed it for up to 12 steps, towards 0.12 eV/Å. Atoms tagged 0 stayed where the potentials put them, and those tagged 2 moved as one body. The undoped stacks' and crystalline oxides' values were calculated beforehand in the DFT code, with the same PAW files. A threshold shift is the vacuum step of a blank, which is the same stack with a layer of HfO₂, less this stack's.", "check_against_measurements": "This method missed its check: for six elements, differences between mean shifts were 0.32 V off, where 0.25 was allowed and predicting no change gives 0.44. That supports a large change's direction, and not its size. The other quantities are unchecked. Measured with Al alone, in other stacks: +40 mV for each 10¹⁴/cm² (Suarez-Segovia et al., IEEE Electron Device Letters), and +0.12 V for 0.56 nm of its oxide (Zheng et al., IEEE Transactions on Electron Devices, 2022). No measured shift was compared for In.", "limits": "There is no silicon channel, gate metal or fixed charge, and the layer was put at the interface by hand. The potentials have no explicit long-range electrostatics. PET-MAD's energies favour large dipoles more than r²SCAN's do, so it probably exaggerates differences between layers. The slab's free faces can set its gap. The melt's height is fixed by an assumed volume for each oxide, which the added thickness mostly repeats.", "note": "This is one small glass. Its step scatters from glass to glass by 0.6 to 1.2 V, depending on the layer, so only the mean of many is a prediction. A state's shares are as the DFT code divides it among the atoms, and another division would give other shares.", "zero_of_the_shifts": "The blank only adds HfO₂ to HfO₂, which should shift nothing, yet its vacuum step lies 0.26 ± 0.05 V from that of the stack with no layer, for an unknown cause. So the zero of these shifts is unsure by about that much, and those from the blank were mostly more negative than the measured ones.", "threshold_shift_of_all_cells_V": {"mean": 0.037, "standard_error": 0.075, "cells": 128, "mean_from_the_stack_with_no_layer": 0.302}, "r2SCAN": {"vacuum_step_hafnia_less_silica_eV": -3.375, "slab_gap_eV": 1.165, "highest_filled_state_shares": {"Si": 0.05, "O": 0.95, "Hf": 0.0, "Al": 0.0, "In": 0.0}, "lowest_empty_state_shares": {"Si": 0.01, "O": 0.49, "Hf": 0.05, "Al": 0.02, "In": 0.43}, "threshold_shift_V": 2.524, "largest_force_left_eV_per_angstrom": 0.113, "dopants": {"Al": {"effective_coordination_number": 4.05, "oxygen_bond_angstrom": 1.788, "share_of_its_oxygens_on_Si": 0.33, "share_of_its_oxygens_on_Hf": 0.53}, "In": {"effective_coordination_number": 4.27, "oxygen_bond_angstrom": 2.126, "share_of_its_oxygens_on_Si": 0.19, "share_of_its_oxygens_on_Hf": 0.69}}, "Si_O_Si_bridges": 45, "oxygens_on_one_Si": 7, "O_O_bonds": 0}, "structure_from_the_learned_potentials": {"cell_angstrom": [10.5, 10.5, 29.0], "elements": "Si O Si O O O O O O Si O O O O Si Si O Si O Si O O O O Si O Si Si O O Si O O Si Si Si O O O Si O Si O O O Si Si Si Si O O O O O O O O O O O Si Si O O Si O O Si O O O O O O O Hf Hf O O Hf O O O Hf O O Hf O Hf O O Hf O Hf O O Hf Hf O O Hf O O Hf O O O O Hf Hf Hf O O O O O Hf O Hf O O O O O O O O Hf Hf O O O Hf Hf Hf O O O O O O Hf Hf O O O O Al Al O Al Al O In O O O In O In O O O In", "tags": "00010100001101010001111001111001111101100101001000011001000111011110001111212111112121212121211111221211212122221112212222211211122122121222122211111111111111111111", "positions_angstrom": [[9.522, 5.212, 6.57], [1.116, 10.161, 7.781], [8.882, 2.516, 6.564], [2.801, 8.582, 12.252], [2.77, 6.05, 5.738], [5.148, 5.328, 16.077], [8.828, 3.955, 5.787], [6.67, 3.954, 9.137], [2.35, 8.626, 5.856], [1.227, 9.735, 6.191], [1.097, 0.116, 12.186], [1.617, 1.917, 14.16], [7.623, 1.512, 6.297], [4.449, 8.332, 10.162], [9.323, 7.994, 6.51], [3.096, 4.418, 9.362], [2.025, 3.406, 5.476], [4.542, 7.228, 9.021], [2.175, 1.933, 7.526], [3.862, 1.575, 10.745], [7.852, 1.614, 10.287], [0.555, 1.861, 9.483], [2.936, 2.108, 12.012], [5.944, 7.46, 8.202], [6.15, 8.318, 6.822], [4.339, 0.12, 11.547], [9.409, 7.234, 12.173], [10.154, 8.295, 9.585], [2.884, 0.62, 9.69], [8.635, 5.38, 7.938], [1.447, 2.0, 6.069], [7.104, 9.669, 10.784], [5.451, 2.144, 10.98], [6.943, 9.147, 12.315], [1.485, 1.682, 12.515], [0.337, 3.281, 10.317], [1.71, 0.561, 5.348], [3.68, 2.993, 9.748], [5.468, 8.484, 12.522], [3.375, 7.465, 6.306], [9.518, 6.581, 5.728], [6.054, 4.172, 15.417], [7.717, 8.217, 6.403], [4.079, 5.748, 9.679], [3.365, 7.484, 7.932], [2.111, 4.739, 6.452], [1.309, 9.025, 11.806], [8.258, 4.146, 8.913], [6.875, 0.624, 7.463], [3.033, 4.495, 7.747], [9.944, 7.774, 8.016], [7.127, 10.336, 13.383], [0.393, 2.731, 11.893], [5.924, 9.937, 6.915], [8.842, 2.826, 8.162], [9.559, 9.753, 10.09], [4.935, 7.755, 5.851], [0.576, 4.932, 6.95], [10.242, 9.147, 5.822], [1.149, 8.54, 10.232], [8.162, 0.049, 9.926], [6.443, 2.368, 9.769], [5.98, 1.523, 8.455], [9.475, 7.146, 10.544], [4.231, 9.038, 11.596], [9.378, 4.06, 10.153], [8.031, 7.971, 12.597], [1.67, 0.915, 8.679], [10.326, 1.927, 6.192], [8.086, 10.448, 8.308], [1.537, 4.383, 9.99], [0.193, 8.16, 12.664], [5.286, 2.725, 15.281], [6.662, 9.242, 18.014], [1.457, 4.668, 23.647], [1.204, 10.067, 17.869], [8.462, 6.113, 22.117], [8.502, 1.154, 19.968], [8.44, 8.973, 19.799], [10.001, 7.605, 19.544], [10.092, 1.013, 17.909], [1.586, 1.146, 19.68], [6.705, 2.278, 21.641], [10.384, 2.417, 19.423], [1.45, 2.225, 23.584], [3.23, 6.733, 17.991], [3.206, 3.521, 23.223], [1.45, 6.386, 19.914], [6.707, 3.528, 23.228], [1.447, 3.674, 19.715], [4.96, 9.919, 23.644], [3.259, 2.547, 19.402], [10.204, 7.52, 21.626], [3.125, 7.998, 19.611], [6.717, 1.333, 18.103], [1.232, 8.863, 19.562], [8.38, 10.352, 18.292], [4.992, 10.413, 18.354], [6.71, 10.248, 21.83], [8.463, 9.925, 23.642], [6.869, 2.605, 19.643], [3.21, 4.992, 21.832], [0.186, 3.587, 17.531], [6.718, 7.753, 19.551], [10.207, 10.247, 21.82], [5.253, 3.734, 19.381], [3.205, 2.27, 21.636], [10.031, 6.133, 18.048], [4.96, 0.862, 22.122], [10.21, 8.774, 23.21], [1.458, 0.859, 22.109], [10.199, 2.274, 21.63], [3.94, 1.602, 17.743], [3.2, 4.12, 17.975], [9.407, 3.674, 15.277], [8.458, 2.232, 23.593], [4.96, 6.11, 22.12], [8.052, 0.868, 15.972], [3.212, 8.773, 23.214], [6.72, 7.526, 21.635], [3.214, 7.519, 21.631], [3.212, 10.244, 21.823], [4.954, 4.671, 23.652], [3.192, 9.511, 18.105], [4.947, 8.928, 19.823], [1.46, 7.477, 23.579], [4.944, 1.178, 20.012], [1.508, 5.211, 18.214], [8.93, 4.558, 17.192], [8.47, 7.482, 23.592], [6.709, 4.998, 21.838], [8.361, 6.453, 20.054], [8.458, 0.866, 22.115], [1.459, 6.105, 22.113], [4.85, 5.348, 18.236], [4.953, 2.228, 23.597], [8.523, 3.608, 19.039], [4.965, 7.478, 23.59], [8.459, 4.676, 23.648], [10.209, 4.992, 21.828], [4.913, 6.4, 19.976], [6.715, 8.775, 23.22], [10.206, 3.522, 23.219], [1.461, 9.919, 23.634], [7.679, 8.558, 15.554], [4.215, 7.969, 15.699], [7.05, 3.615, 16.682], [8.689, 4.999, 14.246], [7.128, 10.134, 15.07], [6.956, 4.66, 14.205], [2.719, 7.432, 16.311], [6.566, 1.801, 16.365], [9.833, 8.914, 17.733], [10.183, 7.466, 16.137], [5.499, 0.291, 15.956], [6.553, 6.498, 17.914], [1.49, 6.104, 16.265], [3.575, 1.396, 15.599], [8.738, 6.047, 15.736], [6.109, 7.376, 15.958], [9.44, 5.826, 12.96], [1.413, 8.678, 16.304], [1.748, 1.025, 16.511], [0.206, 2.156, 15.714]]}, "structure_after_r2SCAN": {"cell_angstrom": [10.5, 10.5, 29.0], "elements": "Si O Si O O O O O O Si O O O O Si Si O Si O Si O O O O Si O Si Si O O Si O O Si Si Si O O O Si O Si O O O Si Si Si Si O O O O O O O O O O O Si Si O O Si O O Si O O O O O O O Hf Hf O O Hf O O O Hf O O Hf O Hf O O Hf O Hf O O Hf Hf O O Hf O O Hf O O O O Hf Hf Hf O O O O O Hf O Hf O O O O O O O O Hf Hf O O O Hf Hf Hf O O O O O O Hf Hf O O O O Al Al O Al Al O In O O O In O In O O O In", "tags": "00010100001101010001111001111001111101100101001000011001000111011110001111212111112121212121211111221211212122221112212222211211122122121222122211111111111111111111", "positions_angstrom": [[9.522, 5.212, 6.57], [1.116, 10.161, 7.781], [8.882, 2.516, 6.564], [2.797, 8.63, 12.241], [2.77, 6.05, 5.738], [4.651, 5.442, 15.77], [8.828, 3.955, 5.787], [6.67, 3.954, 9.137], [2.35, 8.626, 5.856], [1.227, 9.735, 6.191], [1.068, 0.129, 12.194], [1.515, 2.122, 14.022], [7.623, 1.512, 6.297], [4.465, 8.308, 10.184], [9.323, 7.994, 6.51], [3.097, 4.43, 9.351], [2.025, 3.406, 5.476], [4.542, 7.228, 9.021], [2.175, 1.933, 7.526], [3.881, 1.586, 10.717], [7.858, 1.636, 10.288], [0.551, 1.87, 9.465], [2.955, 2.069, 12.011], [5.944, 7.46, 8.202], [6.15, 8.318, 6.822], [4.386, 0.12, 11.497], [9.36, 7.332, 12.128], [10.145, 8.345, 9.556], [2.868, 0.616, 9.708], [8.635, 5.38, 7.938], [1.447, 2.0, 6.069], [7.098, 9.687, 10.747], [5.456, 2.17, 10.974], [6.918, 9.266, 12.296], [1.458, 1.711, 12.395], [0.33, 3.312, 10.251], [1.71, 0.561, 5.348], [3.654, 2.999, 9.755], [5.469, 8.518, 12.555], [3.375, 7.465, 6.306], [9.518, 6.581, 5.728], [5.584, 4.303, 15.103], [7.717, 8.217, 6.403], [4.084, 5.751, 9.685], [3.365, 7.484, 7.932], [2.111, 4.739, 6.452], [1.301, 9.039, 11.787], [8.258, 4.146, 8.913], [6.875, 0.624, 7.463], [3.033, 4.495, 7.747], [9.944, 7.774, 8.016], [6.988, 10.517, 13.305], [0.373, 2.762, 11.819], [5.924, 9.937, 6.915], [8.842, 2.826, 8.162], [9.584, 9.81, 10.09], [4.935, 7.755, 5.851], [0.576, 4.932, 6.95], [10.242, 9.147, 5.822], [1.14, 8.545, 10.224], [8.173, 0.079, 9.913], [6.447, 2.377, 9.76], [5.98, 1.523, 8.455], [9.397, 7.238, 10.513], [4.231, 9.052, 11.582], [9.373, 4.085, 10.145], [8.085, 8.187, 12.662], [1.67, 0.915, 8.679], [10.326, 1.927, 6.192], [8.086, 10.448, 8.308], [1.53, 4.405, 9.963], [0.203, 8.148, 12.647], [4.834, 2.853, 15.014], [6.049, 9.498, 17.799], [0.845, 4.936, 23.381], [0.589, 10.24, 17.556], [7.85, 6.381, 21.851], [7.859, 1.407, 19.733], [7.841, 9.194, 19.538], [9.376, 7.835, 19.264], [9.543, 1.167, 17.796], [1.031, 1.405, 19.489], [6.093, 2.545, 21.375], [9.826, 2.633, 19.188], [0.838, 2.492, 23.318], [2.598, 6.959, 17.682], [2.594, 3.788, 22.957], [0.871, 6.629, 19.659], [6.095, 3.795, 22.961], [0.855, 3.929, 19.464], [4.348, 10.186, 23.377], [2.673, 2.783, 19.124], [9.592, 7.788, 21.36], [2.51, 8.22, 19.324], [6.075, 1.589, 17.884], [0.612, 9.086, 19.279], [7.782, 10.609, 18.034], [4.384, 10.639, 18.133], [6.098, 10.515, 21.564], [7.851, 10.193, 23.375], [6.298, 2.874, 19.377], [2.598, 5.259, 21.565], [-0.323, 3.759, 17.255], [6.097, 7.999, 19.266], [9.595, 10.514, 21.554], [4.684, 3.994, 19.083], [2.593, 2.538, 21.369], [9.432, 6.318, 17.809], [4.348, 1.13, 21.855], [9.598, 9.042, 22.943], [0.846, 1.126, 21.842], [9.587, 2.542, 21.364], [3.37, 1.834, 17.465], [2.6, 4.346, 17.701], [8.927, 3.785, 14.986], [7.846, 2.5, 23.327], [4.348, 6.377, 21.854], [7.48, 0.914, 15.943], [2.6, 9.04, 22.947], [6.108, 7.793, 21.369], [2.602, 7.786, 21.365], [2.6, 10.511, 21.557], [4.342, 4.938, 23.385], [2.595, 9.726, 17.835], [4.325, 9.164, 19.593], [0.848, 7.745, 23.313], [4.314, 1.433, 19.766], [0.919, 5.448, 17.954], [8.415, 4.704, 16.908], [7.858, 7.749, 23.326], [6.097, 5.266, 21.572], [7.735, 6.683, 19.786], [7.846, 1.134, 21.849], [0.847, 6.372, 21.847], [4.24, 5.59, 17.941], [4.341, 2.495, 23.331], [7.977, 3.826, 18.764], [4.353, 7.746, 23.324], [7.847, 4.943, 23.382], [9.597, 5.26, 21.561], [4.268, 6.632, 19.698], [6.103, 9.043, 22.953], [9.594, 3.789, 22.953], [0.849, 10.186, 23.368], [7.072, 8.622, 15.372], [3.548, 8.055, 15.319], [6.584, 3.768, 16.379], [8.226, 5.114, 13.975], [6.612, 10.239, 14.938], [6.492, 4.79, 13.891], [2.052, 7.578, 15.97], [6.027, 1.957, 16.132], [9.193, 9.103, 17.443], [9.498, 7.678, 15.834], [4.958, 0.432, 15.708], [5.877, 6.779, 17.62], [0.827, 6.265, 15.987], [3.099, 1.525, 15.338], [8.164, 6.149, 15.471], [5.441, 7.481, 15.534], [9.235, 5.899, 12.854], [0.779, 8.848, 16.017], [1.176, 1.208, 16.301], [-0.064, 2.521, 15.374]]}, "run_times": ["melt and quench of 2 cells with the learned potential PET-MAD, 64 runs (164 atoms): 1,983 to 5,738 s each on 4 vCPUs (AMD EPYC, Intel Xeon).", "r²SCAN relaxation, 128 runs (164 atoms): 97 to 1,461 s each on 16 vCPUs (AMD EPYC, Intel Xeon).", "HSE06 single point, 4 runs (164 atoms): 412 to 609 s each on 16 vCPUs (AMD EPYC)."]}